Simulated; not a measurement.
{"formula": "Sr2Sc2Si2O", "space_group": "I4/mmm", "property": "core-level shift in X-ray photoemission", "of": {"line": "Sr 3d", "reference": "strontium, in space group 225"}, "method": {"name": "r²SCAN without spin–orbit coupling, with a core electron lifted to the Fermi level on one atom in a supercell of 63 atoms, and the valence electrons relaxed (ΔSCF). Our own script subtracts the reference crystal's result", "program": "VASP 6.6.1", "known_error": "In our tests on 43 lines of metals it missed the measured shifts by 0.3 eV on average, and Pd's and Pt's in intermetallics were about 0.6 too high."}, "notes": ["A positive shift is a higher binding energy than the reference's. The initial-state part is from the level's depth in the ground state, and the screening part is positive where the hole is screened less well than in the reference. Satellites, vibrations and surfaces are left out.", "The level's depth is from the crystal's own cell, and the screening part from two runs of the supercell with the same settings, with the hole and without. There the hole's atom is a species of its own, and the others may have softer PAW files.", "The reference was calculated at its measured structure."], "caution": "The crystal's structure or ground state is in some doubt; see the notes after the results.", "structure": {"cell": {"a": 4.388, "c": 16.301}, "sites": [["Sr", "4e", 0, 0, 0.17], ["Sc", "4c", 0, 0.5, 0], ["Si", "4e", 0, 0, 0.3839], ["O", "2a", 0, 0, 0]], "relaxed_in": "r²SCAN", "starting_structure": "a guess, made by putting other elements into another crystal's structure, and relaxing or resizing it with learned potentials"}, "values": {"binding_energy_from_the_fermi_level_eV": 133.29, "binding_energy_shift_eV": -0.91, "initial_state_part_eV": -1.28, "screening_part_eV": 0.37, "counted_from": "the Fermi level", "reference_counted_from": "the Fermi level"}, "ground_state": {"method": "r²SCAN", "program": "our DFT code", "energy_above_hull_meV_per_atom": 0, "magnetic_order": "none"}, "notes_on_the_results": {"notes": ["The remaining notes are on the crystal's structure and ground state.", "The ground state's bands, in r²SCAN, touch or overlap only slightly, and that functional can close a real gap."]}, "run_times": {"this_property": ["VASP, r²SCAN ground state with its core levels, 2 runs: 19 s (1 atom, 16×16×16 k-mesh) and 37 s (7 atoms, 576 k-points) on 16 vCPUs (AMD EPYC).", "VASP, r²SCAN ΔSCF core-level binding energy from a ground state and a core-hole run, 2 runs (16 k-points): 13 min (27 atoms) and 13 min (63 atoms) on 16 vCPUs.", "Together these used 7.1 vCPU-hours.", "Its runs, timed or not, include those on its reference."]}}